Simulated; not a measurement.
{"material": "monolayer PtSe₂ on W(110)", "family": "contacts to monolayer semiconductors", "design": {"channel": "PtSe2", "contact": "W", "face": null}, "system": "monolayer PtSe₂ on W(110)", "channel": "PtSe₂", "contact": "W", "contact_structure": "bcc", "contact_face": "(110)", "method": "One unstrained sheet on a slab of the contact, relaxed in r²SCAN+rVV10 by our DFT code, with 0.1 eV of Gaussian smearing, from a structure that the learned potential PET-MAD had chosen and relaxed. The free sheet's HSE06 band edges, with spin–orbit shifts from r²SCAN in VASP, are placed by the electrostatic potential at the sheet's innermost atoms. The values are the cells' weighted mean.", "check_against_measurements": {"summary": "Against published spectra of 18 monolayers on clean conductors (such as those of Bruix et al.), hole barriers were 0.20 eV off (root mean square, and 0.64 at worst), and the change from one channel to another 0.13 eV off, while three monolayer transistors' electron barriers (Xing et al. and Liu et al.) were 0.16 to 0.63 eV under the calculated ones. The change from one contact to another is much less sure: in those spectra it was 0.23 eV off, no better than predicting no change (0.20), and in devices, mostly of thicker flakes that were calculated as one sheet, it was 0.34 eV off against 0.42, a gain that rests on one laboratory's series, with only 5 of 14 large calculated changes measured at half their size or more. One more measured contact gave no result, as its relaxation didn't settle. A later comparison, with one spectrum each of MoSSe, WSSe, PtTe₂, phosphorene, arsenene and PbI₂ (such as that of Sakano et al.), was worse: their hole barriers were 0.38 eV off (0.73 for phosphorene), and a change of channel 0.41 eV, against 0.73 for predicting none. Beyond those, only the dichalcogenides of Mo and W, PtSe₂, InSe and GaSe were compared. The other properties, the metallic compounds and most of the other contacts weren't.", "properties": {"electron barrier": {"bar": "missed, with an error of 0.23 eV in a change of contact in spectra, against 0.20 for predicting no change, though it met the bar in devices and, over all the spectra, for a change of channel", "least_change_taken_as_resolved": "0.45 eV"}, "hole barrier": {"bar": "missed, with an error of 0.23 eV in a change of contact in spectra, against 0.20 for predicting no change, though it met the bar in devices and, over all the spectra, for a change of channel", "least_change_taken_as_resolved": "0.45 eV"}}, "failed": {"a barrier's change between two contacts, against spectra": "an error in a change of 0.23 eV, against a bar of 0.40 and 0.20 for predicting no change, though it beat that against devices"}}, "limits": "This is an ideal, clean and static contact to an undoped sheet, unlike a metal that is evaporated straight onto one. The free sheet's edges are moved rigidly, which leaves out the contact's screening of the gap and the mixing of their states. Barriers read from transistors can be far lower. Only pure Fe, Co and Ni have spin, and no charge density wave is looked for, though a contact's free top layer can relax into one. The sheet can shift one thin slab's work function by up to about 0.3 eV.", "caution": "Some of these results are doubtful; see the notes after them.", "definitions": "The electron barrier is the sheet's conduction edge less the Fermi level, and the hole barrier the Fermi level less its valence edge. The spacing is between the two facing planes of atoms. The work of separation parts the two without letting either relax.", "free_sheet": {"structure": "1T", "lattice_A": [3.684, 3.684], "ionisation_energy_eV": 5.874, "electron_affinity_eV": 4.133}, "values": {"electron_barrier_eV": 1.18, "hole_barrier_eV": 0.561, "work_function_of_slab_underside_eV": 4.979, "vacuum_level_change_on_adding_sheet_eV": 0.026, "rigid_work_of_separation_J_per_m2": 2.099, "spacing_between_outer_planes_A": 2.332}, "cells": [{"contact_thickness": "4 planes", "contact_strains": [0.0094, -0.011], "area_A2": 141.08, "weight": 0.5, "values": {"electron_barrier_eV": 1.185, "hole_barrier_eV": 0.557, "work_function_of_slab_underside_eV": 5.0, "vacuum_level_change_on_adding_sheet_eV": 0.011, "rigid_work_of_separation_J_per_m2": 2.1, "spacing_between_outer_planes_A": 2.333}, "largest_force_eV_per_A": 0.029, "structure_from_learned_potential": {"cell_A": [[-11.053, 0.0, 0.0], [3.684, -12.763, 0.0], [0.0, 0.0, 25.869]], "symbols": ["Pt", "Se", "Se", "Pt", "Se", "Se", "Pt", "Se", "Se", "Pt", "Se", "Se", "Pt", "Se", "Se", "Pt", "Se", "Se", "Pt", "Se", "Se", "Pt", "Se", "Se", "Pt", "Se", "Se", "Pt", "Se", "Se", "Pt", "Se", "Se", "Pt", "Se", "Se", "W", "W", "W", "W", "W", "W", "W", "W", "W", "W", "W", "W", "W", "W", "W", "W", "W", "W", "W", "W", "W", "W", "W", "W", "W", "W", "W", "W", "W", "W", "W", "W", "W", "W", "W", "W", "W", "W", "W", "W", "W", "W", "W", "W", "W", "W", "W", "W", "W", "W", "W", "W", "W", "W", "W", "W", "W", "W", "W", "W", "W", "W", "W", "W", "W", "W", "W", "W", "W", "W", "W", "W", "W", "W", "W", "W", "W", "W", "W", "W"], "positions_A": [[-13.354, -11.866, 17.39], [-13.287, -9.762, 18.79], [-11.552, -10.76, 16.024], [-15.183, -8.668, 17.542], [-15.122, -6.516, 18.87], [-13.398, -7.653, 16.112], [-17.009, -5.483, 17.519], [-16.876, -3.356, 18.812], [-15.231, -4.548, 16.027], [-9.644, -11.845, 17.268], [-9.651, -9.686, 18.716], [-7.807, -10.608, 15.862], [-11.487, -8.669, 17.394], [-11.474, -6.468, 18.705], [-9.653, -7.508, 15.92], [-13.336, -5.505, 17.345], [-13.351, -3.362, 18.632], [-11.532, -4.396, 15.776], [-15.174, -2.331, 17.235], [-15.122, -0.234, 18.585], [-13.394, -1.323, 15.72], [-5.986, -11.812, 17.347], [-6.031, -9.712, 18.829], [-4.113, -10.731, 16.076], [-7.827, -8.618, 17.424], [-7.866, -6.485, 18.823], [-5.932, -7.594, 16.169], [-9.64, -5.435, 17.327], [-9.672, -3.258, 18.576], [-7.723, -4.457, 16.043], [-11.51, -2.274, 17.212], [-11.517, -0.173, 18.553], [-9.765, -1.057, 15.621], [-7.789, -2.278, 17.319], [-7.872, -0.214, 18.648], [-5.955, -1.282, 15.888], [-8.29, 0.011, 13.581], [-5.523, -0.018, 13.611], [-2.741, -0.014, 13.57], [0.017, -0.01, 13.586], [-9.2, -2.55, 13.563], [-6.454, -2.541, 13.602], [-3.672, -2.569, 13.613], [-0.936, -2.567, 13.672], [-7.392, -5.071, 13.612], [-4.602, -5.096, 13.606], [-1.846, -5.115, 13.605], [0.903, -5.068, 13.623], [-8.314, -7.623, 13.615], [-5.561, -7.638, 13.652], [-2.745, -7.678, 13.626], [0.013, -7.676, 13.613], [-6.461, -10.203, 13.605], [-3.698, -10.226, 13.627], [-0.893, -10.247, 13.602], [1.864, -10.248, 13.606], [-5.527, -11.487, 11.405], [-2.763, -11.487, 11.405], [0.0, -11.487, 11.405], [2.763, -11.487, 11.405], [-10.132, -1.276, 11.405], [-7.369, -1.276, 11.405], [-4.606, -1.276, 11.405], [-1.842, -1.276, 11.405], [-8.29, -3.829, 11.405], [-5.527, -3.829, 11.405], [-2.763, -3.829, 11.405], [0.0, -3.829, 11.405], [1.842, -6.382, 11.405], [-6.448, -6.382, 11.405], [-3.684, -6.382, 11.405], [-0.921, -6.382, 11.405], [-7.369, -8.934, 11.405], [-4.606, -8.934, 11.405], [-1.842, -8.934, 11.405], [0.921, -8.934, 11.405], [-6.448, -10.211, 9.161], [-3.684, -10.211, 9.161], [-0.921, -10.211, 9.161], [1.842, -10.211, 9.161], [0.0, 0.0, 9.161], [-8.29, 0.0, 9.161], [-5.527, 0.0, 9.161], [-2.763, 0.0, 9.161], [-9.211, -2.553, 9.161], [-6.448, -2.553, 9.161], [-3.684, -2.553, 9.161], [-0.921, -2.553, 9.161], [0.921, -5.105, 9.161], [-7.369, -5.105, 9.161], [-4.606, -5.105, 9.161], [-1.842, -5.105, 9.161], [-8.29, -7.658, 9.161], [-5.527, -7.658, 9.161], [-2.763, -7.658, 9.161], [0.0, -7.658, 9.161], [-7.369, -8.934, 7.0], [-4.606, -8.934, 7.0], [-1.842, -8.934, 7.0], [0.921, -8.934, 7.0], [2.763, -11.487, 7.0], [-5.527, -11.487, 7.0], [-2.763, -11.487, 7.0], [0.0, -11.487, 7.0], [-10.132, -1.276, 7.0], [-7.369, -1.276, 7.0], [-4.606, -1.276, 7.0], [-1.842, -1.276, 7.0], [0.0, -3.829, 7.0], [-8.29, -3.829, 7.0], [-5.527, -3.829, 7.0], [-2.763, -3.829, 7.0], [1.842, -6.382, 7.0], [-6.448, -6.382, 7.0], [-3.684, -6.382, 7.0], [-0.921, -6.382, 7.0]]}, "structure_after_dft": {"cell_A": [[-11.053, 0.0, 0.0], [3.684, -12.763, 0.0], [0.0, 0.0, 25.869]], "symbols": ["Pt", "Se", "Se", "Pt", "Se", "Se", "Pt", "Se", "Se", "Pt", "Se", "Se", "Pt", "Se", "Se", "Pt", "Se", "Se", "Pt", "Se", "Se", "Pt", "Se", "Se", "Pt", "Se", "Se", "Pt", "Se", "Se", "Pt", "Se", "Se", "Pt", "Se", "Se", "W", "W", "W", "W", "W", "W", "W", "W", "W", "W", "W", "W", "W", "W", "W", "W", "W", "W", "W", "W", "W", "W", "W", "W", "W", "W", "W", "W", "W", "W", "W", "W", "W", "W", "W", "W", "W", "W", "W", "W", "W", "W", "W", "W", "W", "W", "W", "W", "W", "W", "W", "W", "W", "W", "W", "W", "W", "W", "W", "W", "W", "W", "W", "W", "W", "W", "W", "W", "W", "W", "W", "W", "W", "W", "W", "W", "W", "W", "W", "W"], "positions_A": [[-13.366, -11.908, 17.424], [-13.289, -9.813, 18.749], [-11.557, -10.808, 16.036], [-15.203, -8.697, 17.546], [-15.126, -6.512, 18.802], [-13.419, -7.678, 16.117], [-17.035, -5.472, 17.491], [-16.911, -3.322, 18.76], [-15.244, -4.534, 16.024], [-9.664, -11.896, 17.29], [-9.668, -9.74, 18.664], [-7.781, -10.636, 15.834], [-11.517, -8.708, 17.38], [-11.503, -6.502, 18.648], [-9.642, -7.518, 15.898], [-13.363, -5.515, 17.316], [-13.356, -3.368, 18.59], [-11.529, -4.394, 15.765], [-15.194, -2.327, 17.229], [-15.135, -0.276, 18.604], [-13.421, -1.294, 15.738], [-6.011, -11.861, 17.414], [-6.111, -9.736, 18.779], [-4.132, -10.775, 16.102], [-7.858, -8.631, 17.407], [-7.942, -6.467, 18.753], [-5.943, -7.605, 16.172], [-9.682, -5.433, 17.292], [-9.739, -3.257, 18.576], [-7.748, -4.431, 16.056], [-11.536, -2.264, 17.19], [-11.553, -0.215, 18.582], [-9.81, -1.02, 15.633], [-7.826, -2.291, 17.383], [-7.895, -0.242, 18.692], [-5.994, -1.279, 15.905], [-8.283, 0.007, 13.581], [-5.515, -0.036, 13.605], [-2.742, -0.022, 13.57], [0.012, 0.003, 13.576], [-9.213, -2.537, 13.568], [-6.454, -2.547, 13.6], [-3.669, -2.585, 13.61], [-0.936, -2.558, 13.672], [-7.4, -5.057, 13.616], [-4.602, -5.102, 13.601], [-1.848, -5.128, 13.604], [0.9, -5.065, 13.6], [-8.307, -7.606, 13.602], [-5.548, -7.625, 13.651], [-2.735, -7.678, 13.619], [0.009, -7.675, 13.608], [-6.445, -10.18, 13.607], [-3.685, -10.226, 13.642], [-0.887, -10.256, 13.612], [1.861, -10.235, 13.589], [-5.527, -11.487, 11.41], [-2.763, -11.487, 11.41], [0.0, -11.487, 11.41], [2.763, -11.487, 11.41], [-10.132, -1.276, 11.41], [-7.369, -1.276, 11.41], [-4.606, -1.276, 11.41], [-1.842, -1.276, 11.41], [-8.29, -3.829, 11.41], [-5.527, -3.829, 11.41], [-2.763, -3.829, 11.41], [0.0, -3.829, 11.41], [1.842, -6.382, 11.41], [-6.448, -6.382, 11.41], [-3.684, -6.382, 11.41], [-0.921, -6.382, 11.41], [-7.369, -8.934, 11.41], [-4.606, -8.934, 11.41], [-1.842, -8.934, 11.41], [0.921, -8.934, 11.41], [-6.448, -10.211, 9.168], [-3.684, -10.211, 9.168], [-0.921, -10.211, 9.168], [1.842, -10.211, 9.168], [0.0, 0.0, 9.168], [-8.29, 0.0, 9.168], [-5.527, 0.0, 9.168], [-2.763, 0.0, 9.168], [-9.211, -2.553, 9.168], [-6.448, -2.553, 9.168], [-3.684, -2.553, 9.168], [-0.921, -2.553, 9.168], [0.921, -5.105, 9.168], [-7.369, -5.105, 9.168], [-4.606, -5.105, 9.168], [-1.842, -5.105, 9.168], [-8.29, -7.658, 9.168], [-5.527, -7.658, 9.168], [-2.763, -7.658, 9.168], [0.0, -7.658, 9.168], [-7.369, -8.934, 7.0], [-4.606, -8.934, 7.0], [-1.842, -8.934, 7.0], [0.921, -8.934, 7.0], [2.763, -11.487, 7.0], [-5.527, -11.487, 7.0], [-2.763, -11.487, 7.0], [0.0, -11.487, 7.0], [-10.132, -1.276, 7.0], [-7.369, -1.276, 7.0], [-4.606, -1.276, 7.0], [-1.842, -1.276, 7.0], [0.0, -3.829, 7.0], [-8.29, -3.829, 7.0], [-5.527, -3.829, 7.0], [-2.763, -3.829, 7.0], [1.842, -6.382, 7.0], [-6.448, -6.382, 7.0], [-3.684, -6.382, 7.0], [-0.921, -6.382, 7.0]]}}, {"contact_thickness": "5 planes", "contact_strains": [0.0094, -0.011], "area_A2": 141.08, "weight": 0.5, "values": {"electron_barrier_eV": 1.175, "hole_barrier_eV": 0.566, "work_function_of_slab_underside_eV": 4.959, "vacuum_level_change_on_adding_sheet_eV": 0.041, "rigid_work_of_separation_J_per_m2": 2.098, "spacing_between_outer_planes_A": 2.33}, "largest_force_eV_per_A": 0.025, "structure_from_learned_potential": {"cell_A": [[-11.053, 0.0, 0.0], [3.684, -12.763, 0.0], [0.0, 0.0, 28.118]], "symbols": ["Pt", "Se", "Se", "Pt", "Se", "Se", "Pt", "Se", "Se", "Pt", "Se", "Se", "Pt", "Se", "Se", "Pt", "Se", "Se", "Pt", "Se", "Se", "Pt", "Se", "Se", "Pt", "Se", "Se", "Pt", "Se", "Se", "Pt", "Se", "Se", "Pt", "Se", "Se", "W", "W", "W", "W", "W", "W", "W", "W", "W", "W", "W", "W", "W", "W", "W", "W", "W", "W", "W", "W", "W", "W", "W", "W", "W", "W", "W", "W", "W", "W", "W", "W", "W", "W", "W", "W", "W", "W", "W", "W", "W", "W", "W", "W", "W", "W", "W", "W", "W", "W", "W", "W", "W", "W", "W", "W", "W", "W", "W", "W", "W", "W", "W", "W", "W", "W", "W", "W", "W", "W", "W", "W", "W", "W", "W", "W", "W", "W", "W", "W", "W", "W", "W", "W", "W", "W", "W", "W", "W", "W", "W", "W", "W", "W", "W", "W", "W", "W", "W", "W"], "positions_A": [[-10.573, -14.412, 19.514], [-10.576, -12.257, 20.961], [-8.737, -13.172, 18.104], [-12.414, -11.236, 19.644], [-12.404, -9.036, 20.959], [-10.581, -10.071, 18.173], [-14.265, -8.072, 19.6], [-14.284, -5.928, 20.887], [-12.458, -6.96, 18.03], [-6.912, -14.38, 19.586], [-6.96, -12.284, 21.067], [-5.037, -13.298, 18.316], [-8.755, -11.184, 19.671], [-8.797, -9.052, 21.076], [-6.86, -10.159, 18.414], [-10.571, -8.0, 19.582], [-10.604, -5.82, 20.83], [-8.654, -7.02, 18.299], [-12.442, -4.84, 19.462], [-12.443, -2.737, 20.799], [-10.706, -3.621, 17.864], [-3.227, -14.433, 19.634], [-3.162, -12.332, 21.035], [-1.424, -13.326, 18.269], [-5.057, -11.236, 19.786], [-5.0, -9.088, 21.118], [-3.27, -10.216, 18.362], [-6.885, -8.051, 19.77], [-6.738, -5.928, 21.069], [-5.107, -7.115, 18.281], [-8.718, -4.845, 19.577], [-8.801, -2.777, 20.894], [-6.887, -3.851, 18.14], [-5.05, -4.898, 19.486], [-5.0, -2.8, 20.835], [-3.273, -3.887, 17.971], [-8.304, -0.016, 15.872], [-5.499, -0.036, 15.848], [-2.743, -0.036, 15.852], [-0.013, 0.008, 15.851], [-9.211, -2.541, 15.828], [-6.444, -2.571, 15.86], [-3.662, -2.568, 15.82], [-0.904, -2.561, 15.833], [-7.375, -5.094, 15.849], [-4.593, -5.122, 15.86], [-1.857, -5.118, 15.919], [0.933, -5.103, 15.808], [-8.314, -7.624, 15.862], [-5.524, -7.649, 15.855], [-2.767, -7.667, 15.853], [-0.018, -7.62, 15.871], [-6.483, -10.191, 15.898], [-3.665, -10.231, 15.874], [-0.908, -10.228, 15.86], [1.818, -10.176, 15.864], [-5.527, -11.487, 13.655], [-2.763, -11.487, 13.655], [0.0, -11.487, 13.655], [2.763, -11.487, 13.655], [-10.132, -1.276, 13.655], [-7.369, -1.276, 13.655], [-4.606, -1.276, 13.655], [-1.842, -1.276, 13.655], [-8.29, -3.829, 13.655], [-5.527, -3.829, 13.655], [-2.763, -3.829, 13.655], [0.0, -3.829, 13.655], [1.842, -6.382, 13.655], [-6.448, -6.382, 13.655], [-3.684, -6.382, 13.655], [-0.921, -6.382, 13.655], [-7.369, -8.934, 13.655], [-4.606, -8.934, 13.655], [-1.842, -8.934, 13.655], [0.921, -8.934, 13.655], [-6.448, -10.211, 11.403], [-3.684, -10.211, 11.403], [-0.921, -10.211, 11.403], [1.842, -10.211, 11.403], [0.0, 0.0, 11.403], [-8.29, 0.0, 11.403], [-5.527, 0.0, 11.403], [-2.763, 0.0, 11.403], [-9.211, -2.553, 11.403], [-6.448, -2.553, 11.403], [-3.684, -2.553, 11.403], [-0.921, -2.553, 11.403], [0.921, -5.105, 11.403], [-7.369, -5.105, 11.403], [-4.606, -5.105, 11.403], [-1.842, -5.105, 11.403], [-8.29, -7.658, 11.403], [-5.527, -7.658, 11.403], [-2.763, -7.658, 11.403], [0.0, -7.658, 11.403], [-7.369, -8.934, 9.16], [-4.606, -8.934, 9.16], [-1.842, -8.934, 9.16], [0.921, -8.934, 9.16], [2.763, -11.487, 9.16], [-5.527, -11.487, 9.16], [-2.763, -11.487, 9.16], [0.0, -11.487, 9.16], [-10.132, -1.276, 9.16], [-7.369, -1.276, 9.16], [-4.606, -1.276, 9.16], [-1.842, -1.276, 9.16], [0.0, -3.829, 9.16], [-8.29, -3.829, 9.16], [-5.527, -3.829, 9.16], [-2.763, -3.829, 9.16], [1.842, -6.382, 9.16], [-6.448, -6.382, 9.16], [-3.684, -6.382, 9.16], [-0.921, -6.382, 9.16], [-8.29, -7.658, 7.0], [-5.527, -7.658, 7.0], [-2.763, -7.658, 7.0], [0.0, -7.658, 7.0], [1.842, -10.211, 7.0], [-6.448, -10.211, 7.0], [-3.684, -10.211, 7.0], [-0.921, -10.211, 7.0], [0.0, 0.0, 7.0], [-8.29, 0.0, 7.0], [-5.527, 0.0, 7.0], [-2.763, 0.0, 7.0], [-0.921, -2.553, 7.0], [-9.211, -2.553, 7.0], [-6.448, -2.553, 7.0], [-3.684, -2.553, 7.0], [0.921, -5.105, 7.0], [-7.369, -5.105, 7.0], [-4.606, -5.105, 7.0], [-1.842, -5.105, 7.0]]}, "structure_after_dft": {"cell_A": [[-11.053, 0.0, 0.0], [3.684, -12.763, 0.0], [0.0, 0.0, 28.118]], "symbols": ["Pt", "Se", "Se", "Pt", "Se", "Se", "Pt", "Se", "Se", "Pt", "Se", "Se", "Pt", "Se", "Se", "Pt", "Se", "Se", "Pt", "Se", "Se", "Pt", "Se", "Se", "Pt", "Se", "Se", "Pt", "Se", "Se", "Pt", "Se", "Se", "Pt", "Se", "Se", "W", "W", "W", "W", "W", "W", "W", "W", "W", "W", "W", "W", "W", "W", "W", "W", "W", "W", "W", "W", "W", "W", "W", "W", "W", "W", "W", "W", "W", "W", "W", "W", "W", "W", "W", "W", "W", "W", "W", "W", "W", "W", "W", "W", "W", "W", "W", "W", "W", "W", "W", "W", "W", "W", "W", "W", "W", "W", "W", "W", "W", "W", "W", "W", "W", "W", "W", "W", "W", "W", "W", "W", "W", "W", "W", "W", "W", "W", "W", "W", "W", "W", "W", "W", "W", "W", "W", "W", "W", "W", "W", "W", "W", "W", "W", "W", "W", "W", "W", "W"], "positions_A": [[-10.58, -14.449, 19.527], [-10.581, -12.295, 20.904], [-8.696, -13.198, 18.072], [-12.432, -11.265, 19.619], [-12.417, -9.057, 20.886], [-10.566, -10.075, 18.138], [-14.278, -8.068, 19.554], [-14.265, -5.92, 20.826], [-12.449, -6.946, 18.001], [-6.93, -14.41, 19.657], [-7.024, -12.283, 21.017], [-5.051, -13.331, 18.34], [-8.775, -11.189, 19.642], [-8.855, -9.021, 20.989], [-6.859, -10.162, 18.41], [-10.597, -7.99, 19.527], [-10.652, -5.812, 20.812], [-8.666, -6.989, 18.291], [-12.451, -4.817, 19.428], [-12.469, -2.767, 20.819], [-10.713, -3.574, 17.873], [-3.227, -14.46, 19.661], [-3.151, -12.368, 20.991], [-1.419, -13.361, 18.272], [-5.063, -11.252, 19.783], [-4.988, -9.064, 21.04], [-3.279, -10.23, 18.354], [-6.899, -8.027, 19.725], [-6.786, -5.874, 20.992], [-5.104, -7.088, 18.26], [-8.746, -4.843, 19.606], [-8.806, -2.797, 20.925], [-6.907, -3.839, 18.14], [-5.057, -4.883, 19.468], [-4.996, -2.83, 20.839], [-3.281, -3.854, 17.969], [-8.293, -0.014, 15.882], [-5.494, -0.044, 15.85], [-2.745, -0.025, 15.827], [0.003, 0.028, 15.848], [-9.204, -2.544, 15.819], [-6.438, -2.585, 15.845], [-3.667, -2.574, 15.808], [-0.914, -2.551, 15.818], [-7.376, -5.098, 15.84], [-4.594, -5.138, 15.852], [-1.861, -5.113, 15.917], [0.917, -5.09, 15.805], [-8.319, -7.609, 15.853], [-5.522, -7.656, 15.84], [-2.766, -7.684, 15.842], [-0.018, -7.62, 15.839], [-6.472, -10.182, 15.891], [-3.656, -10.233, 15.858], [-0.907, -10.229, 15.849], [1.828, -10.162, 15.842], [-5.527, -11.487, 13.652], [-2.763, -11.487, 13.652], [0.0, -11.487, 13.652], [2.763, -11.487, 13.652], [-10.132, -1.276, 13.652], [-7.369, -1.276, 13.652], [-4.606, -1.276, 13.652], [-1.842, -1.276, 13.652], [-8.29, -3.829, 13.652], [-5.527, -3.829, 13.652], [-2.763, -3.829, 13.652], [0.0, -3.829, 13.652], [1.842, -6.382, 13.652], [-6.448, -6.382, 13.652], [-3.684, -6.382, 13.652], [-0.921, -6.382, 13.652], [-7.369, -8.934, 13.652], [-4.606, -8.934, 13.652], [-1.842, -8.934, 13.652], [0.921, -8.934, 13.652], [-6.448, -10.211, 11.419], [-3.684, -10.211, 11.419], [-0.921, -10.211, 11.419], [1.842, -10.211, 11.419], [0.0, 0.0, 11.419], [-8.29, 0.0, 11.419], [-5.527, 0.0, 11.419], [-2.763, 0.0, 11.419], [-9.211, -2.553, 11.419], [-6.448, -2.553, 11.419], [-3.684, -2.553, 11.419], [-0.921, -2.553, 11.419], [0.921, -5.105, 11.419], [-7.369, -5.105, 11.419], [-4.606, -5.105, 11.419], [-1.842, -5.105, 11.419], [-8.29, -7.658, 11.419], [-5.527, -7.658, 11.419], [-2.763, -7.658, 11.419], [0.0, -7.658, 11.419], [-7.369, -8.934, 9.176], [-4.606, -8.934, 9.176], [-1.842, -8.934, 9.176], [0.921, -8.934, 9.176], [2.763, -11.487, 9.176], [-5.527, -11.487, 9.176], [-2.763, -11.487, 9.176], [0.0, -11.487, 9.176], [-10.132, -1.276, 9.176], [-7.369, -1.276, 9.176], [-4.606, -1.276, 9.176], [-1.842, -1.276, 9.176], [0.0, -3.829, 9.176], [-8.29, -3.829, 9.176], [-5.527, -3.829, 9.176], [-2.763, -3.829, 9.176], [1.842, -6.382, 9.176], [-6.448, -6.382, 9.176], [-3.684, -6.382, 9.176], [-0.921, -6.382, 9.176], [-8.29, -7.658, 7.012], [-5.527, -7.658, 7.012], [-2.763, -7.658, 7.012], [0.0, -7.658, 7.012], [1.842, -10.211, 7.012], [-6.448, -10.211, 7.012], [-3.684, -10.211, 7.012], [-0.921, -10.211, 7.012], [0.0, 0.0, 7.012], [-8.29, 0.0, 7.012], [-5.527, 0.0, 7.012], [-2.763, 0.0, 7.012], [-0.921, -2.553, 7.012], [-9.211, -2.553, 7.012], [-6.448, -2.553, 7.012], [-3.684, -2.553, 7.012], [0.921, -5.105, 7.012], [-7.369, -5.105, 7.012], [-4.606, -5.105, 7.012], [-1.842, -5.105, 7.012]]}}], "notes_on_the_results": {"notes": ["in the first cell, the atoms of the sheet's lowest plane lie from 2.03 to 2.57 Å over the contact's top plane, and the barriers are means over places that differ by up to 0.67 eV", "in the second cell, the atoms of the sheet's lowest plane lie from 2.03 to 2.56 Å over the contact's top plane, and the barriers are means over places that differ by up to 0.63 eV", "a bond in the sheet has changed by over 10%, so the barriers only say where the free sheet's edges would lie"]}, "run_times": ["starting structure from the learned potential PET-MAD, 2 runs (116 to 136 atoms): 97 to 106 s each on 16 vCPUs (AMD EPYC).", "r²SCAN+rVV10 relaxation in our DFT code, 2 runs (116 to 136 atoms): 1,397 to 1,489 s each on 60 vCPUs (Intel Xeon).", "r²SCAN+rVV10 single point in our DFT code, 2 runs (116 to 136 atoms): 174 to 248 s each on 60 vCPUs (AMD EPYC, Intel Xeon).", "r²SCAN+rVV10 single points on the whole and its two parts in our DFT code, 2 runs (116 to 136 atoms): 260 to 619 s each on 60 vCPUs (AMD EPYC, Intel Xeon)."]}